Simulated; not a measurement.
{"formula": "LiTi2O4", "space_group": "Fd-3m", "property": "relaxed structure and ground state", "method": {"name": "RPBE", "program": "dft", "in_general": "The crystal is relaxed with density functional theory in a plane-wave PAW code, using RPBE, a GGA functional, with spin. DFT starts from a learned potential's guess (PET-MAD or PET-OMat) where that lies near the starting structure, and from the starting structure too where the guess goes far. A few collinear magnetic orders are tried wherever a moment survives, and the relaxation keeps the starting symmetry unless such an order lowers it. All this is at 0 K, for perfectly ordered crystals, without zero-point energy, spin–orbit coupling, a Hubbard U or long-range dispersion forces."}, "structure": {"origin_choice": 2, "cell": {"a": 8.523}, "sites": [["Li", "8a", 0.125, 0.125, 0.125], ["Ti", "16d", 0.5, 0.5, 0.5], ["O", "32e", 0.263, 0.263, 0.263]], "relaxed_in": "RPBE", "starting_structure": "a measured one from the Crystallography Open Database", "before_relaxation": {"space_group": "Fd-3m", "origin_choice": 2, "cell": {"a": 8.391}, "sites": [["Li", "8a", 0.125, 0.125, 0.125], ["Ti", "16d", 0.5, 0.5, 0.5], ["O", "32e", 0.265, 0.265, 0.265]]}}, "values": {"volume_Å3_per_atom": 11.05, "density_g_per_cm3": 3.58, "formation_energy_eV_per_atom": -2.698, "band_gap_eV": 0.0, "magnetic_order": "none"}, "measured": ["Measured at an unlisted temperature: a = 8.391 Å (Deschanvres et al., Materials Research Bulletin, 1971; COD 1001100). The relaxed volume is 4.8% larger. In the measured cell, the relaxed fractional coordinates put every atom within 0.03 Å of its measured place."], "notes_on_the_results": {"notes": ["Relaxed LiTi₂O₄: space group Fd-3m, 14 atoms in the primitive cell, 11.05 Å³ per atom, 3.58 g/cm³", "Neighbours: Li has 4 O at 2.04 Å [LiO₄ tetrahedron]. Ti has 6 O at 2.03 Å [TiO₆ octahedron, angles 84 to 96°]. O has 3 Ti at 2.03 Å and 1 Li at 2.04 Å. The shortest Ti–Ti distance is 3.01 Å, Li–Ti 3.53 Å and Li–Li 3.69 Å.", "Formation energy: −2.698 eV per atom, from bcc Li (space group Im-3m), hcp Ti (space group P6_3/mmc) and O₂ molecules.", "Magnetism: no moments. No lower state came from starting with parallel or opposed spins. The first, coarse run had moments, which died in the relaxation.", "Band gap (RPBE): none, so it is a metal. The density of states at the Fermi level, averaged over about 0.1 eV, is 0.47 per eV per atom."]}, "run_times": {"this_calculation": ["RPBE single point, 10 runs: from 3 s (14 atoms, 5×5×5 k-mesh, light settings) to 12 s (28 atoms, 64 k-points, spin-polarised, light settings) on 4 vCPUs (AMD EPYC), summing to 59 s.", "RPBE relaxation, 2 runs (14 atoms, 7×7×7 k-mesh, spin-polarised, 6 steps): 6 to 7 s each on 16 vCPUs (AMD EPYC).", "RPBE single point with band energies (14 atoms, 7×7×7 k-mesh, bands at 68 k-points): 7 s on 4 vCPUs (AMD EPYC).", "Together these used 7.9 vCPU-minutes."]}}